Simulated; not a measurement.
{"formula": "LaP3O9", "space_group": "C222_1", "property": "elastic stiffness", "method": {"name": "r²SCAN, from the stresses under strains of about 1% with the atoms relaxed, at 0 K", "program": "dft", "known_error": "In our tests of r²SCAN on semiconductors and insulators without moments, the bulk modulus was typically 6% from the measured one (167 crystals), and the shear modulus 4%, mostly too high (57)."}, "notes": ["The constants are the independent ones, in Voigt's notation, with x along a and y in the plane of a and b.", "The first three moduli are a polycrystal's, as Hill's means of Reuss's and Voigt's bounds, and they give the sound speeds and the Debye temperature. The hydrostatic bulk modulus is a single crystal's, in the limit of zero pressure. The minimum conductivity is Cahill's estimate of what vibrations alone would carry in the same solid fully disordered, at high temperature, and isn't the crystal's.", "An elastically stable crystal can still have unstable vibrations.", "The remaining notes are on the crystal's structure and ground state.", "The gap in r²SCAN is typically 20 to 30% too narrow, by our tests."], "caution": "Some of these results are doubtful; see the notes after them.", "values": {"bulk_modulus_GPa": 68.7, "shear_modulus_GPa": 26.5, "young_modulus_GPa": 70.4, "poisson_ratio": 0.33, "elastically_stable": true, "elastic_constants_GPa": {"C11": 159, "C12": 63.9, "C13": 31.0, "C22": 144, "C23": 14.0, "C33": 117, "C44": 11.0, "C55": 17.1, "C66": 24.8}, "density_g_per_cm3": 3.42, "hydrostatic_bulk_modulus_GPa": 66.5, "bulk_modulus_bounds_GPa": [66.5, 70.8], "shear_modulus_bounds_GPa": [21.7, 31.3], "universal_anisotropy_index": 2.3, "bulk_over_shear_modulus": 2.59, "young_moduli_along_x_y_z_GPa": [125, 119, 111], "linear_compressibilities_along_x_y_z_per_TPa": [2.91, 4.94, 7.2], "longitudinal_sound_speed_km_per_s": 5.51, "transverse_sound_speed_km_per_s": 2.78, "mean_sound_speed_km_per_s": 3.12, "debye_temperature_K": 385, "minimum_lattice_thermal_conductivity_W_per_m_K": 1.1}, "measured": ["Measured on La(PO3)3 (amorphous): density 3.26 g/cm³ (melt-quenched glass)."], "structure": {"cell": {"a": 8.678, "b": 11.314, "c": 7.424}, "sites": [["La", "4a", 0.1267, 0, 0], ["P", "4a", 0.7475, 0, 0], ["P", "8c", 0.0075, 0.3262, 0.451], ["O", "4b", 0, 0.3768, 0.25], ["O", "8c", 0.0231, 0.1976, 0.0438], ["O", "8c", 0.1384, 0.3916, 0.96], ["O", "8c", 0.15, 0.3725, 0.5356], ["O", "8c", 0.1563, 0.0194, 0.6658]], "relaxed_in": "r²SCAN", "starting_structure": "a measured one from the Crystallography Open Database"}, "ground_state": {"method": "r²SCAN", "program": "dft", "energy_above_hull_meV_per_atom": 0, "magnetic_order": "none"}, "notes_on_the_results": {"notes": ["The crystal is so anisotropic that its polycrystal's shear modulus, and what follows from that, is only a rough guide.", "The remaining notes are on the crystal's structure and ground state.", "Learned potentials relaxed some other structures of this formula and put them higher, and DFT didn't calculate them, so one may still be lower."]}, "run_times": {"this_property": ["r²SCAN relaxation in a fixed cell for the elastic constants, 5 runs (26 atoms, 48 k-points): from 23 s to 62 s (both of those: 7 steps) on 16 vCPUs, summing to 3.1 min.", "r²SCAN relaxation in a fixed cell for the elastic constants (26 atoms, 48 k-points, 7 steps): 4 s on one H100 GPU.", "r²SCAN relaxation in a fixed cell for the elastic constants (26 atoms, 48 k-points, 4 steps): 60 s on 4 vCPUs (Intel Xeon 6975P-C).", "Together these used 54 vCPU-minutes and 4 s of an H100."]}}